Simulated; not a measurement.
{"film": "amorphous In–Ga oxide (In:Ga = 1:5)", "defect": "an oxygen vacancy", "series": "Oxygen vacancies in amorphous In–Ga oxide (In:Ga = 1:5), from site to site", "method": "Plane-wave PAW DFT in our DFT code, at the one k-point (¼, ¼, ¼) and at the film's own fixed lattice. r²SCAN found the structures, with the middle of a smooth cutoff at 330 eV in the searches and then at 540 eV. HSE06, DD-PBE0 and HISS are single points at those structures, at 510 eV. DD-PBE0 has 1/ε∞ = 0.298 of exact exchange, by the film's calculated ε∞, and HISS is a double range-separated hybrid. An even number of electrons was relaxed without spin, and then tested for a lower magnetic state in r²SCAN, but in the hybrids only at saddles with a narrow gap. \"HSE06, relaxed\" is no single point, but has each structure converged again in HSE06. At each charge DFT relaxed starting structures about the site, and for a full shell that stayed there a learned potential proposed more. The lowest form at the site was taken, which needn't be the lowest in the cell. Where hops were searched, it then settled, step by step, into any lower minimum that it reaches with its electrons kept, either over less than 0.2 eV or, if that minimum is no hop away, by a way no higher than its lowest hop. Values are for the settled form unless they say otherwise. A vacancy lies at that O site of the perfect film which is left over when all O are matched to those by the least movement, so it can move while trapped electrons stay on some of the same metals. An ionised one often settles at another site, and its main level then includes that move. Annealing, which wasn't done, would let an ionised one find lower sites and the glass close up further about it, and so raise its levels. A formation energy has the Fermi level at the conduction edge, counts O from ½O₂ and H from ½H₂ at rest, and has Kumagai and Oba's correction for a charge's images. A level (q/q′) is the Fermi level at which those charges tie. Levels are counted from the same method's conduction edge in the perfect cell, with its atoms at rest, so a negative one is in the gap and a positive one in the band. That edge is at Γ, from a 2×2×2 mesh. Electrons that spread over more than a quarter of the atoms are the band's, and give no value. Atoms' shares and charges, lengths and harmonic wavenumbers are r²SCAN's. A free energy adds the ideal gas and three modes for each atom that comes or goes, and no other change in the film's vibrations or edges. To see whether the glass itself had relaxed, each full shell's form was undone, with any missing O put back in the best of up to 25 holes. A form one hop away wasn't, and may include such a gain. It's the end of one of the lowest few hops, and others may end lower. In, Ga and Zn count as bonded to O within 2.65, 2.35 and 2.5 Å, and to H within 2.45, 2.2 and 2.25. A bond to O is broken or made if it passes that by 0.15 Å on both sides. Coordinates are in Å from the O, the vacant site, the H or the middle of two H.", "film's_making": "The film is modelled by 8 cubic, periodic and stoichiometric cells of 180 atoms, with no surface and no hydrogen of their own. A learned potential cooled each from a melt, at 10 K/ps from 1,900 to 700 K, at no pressure. r²SCAN relaxed the cells to zero pressure, though a cube keeps a shear stress of about 1 GPa, and aged them: it put a vacancy (neutral, and +2) or a proton at each O, or a hydride beside each metal atom, relaxed, undid that and relaxed again, and kept any form that was over 0.04 eV lower with no O–O or metal–metal bond. A wider search can still find lower ones. A sputtered or ALD film isn't made so, and its structure may differ.", "known_errors": "At 34 sites r²SCAN's search was repeated with twice the effort and another seed. Of their 60 forms, 49 kept their energy within 0.05 eV. Seven came out lower, by up to 0.4 eV (about 30% of r²SCAN's gap), and four higher, by up to 0.75. Forms in five compositions were relaxed again in cells eight times as large, in r²SCAN at the lower cutoff and with no new search. Some bare vacancies then gave their electrons to the band, and fell by 0.4 to 1.5 eV (30% of r²SCAN's gap or more), so the small cell can hold forms that a film wouldn't. They were all three neutral ones whose filled level lay within 0.3 eV of the conduction edge, three of 13 from there to 0.7, and seven of nine at +1 within 0.6, but none of 13 deeper forms. With electrons kept at the defect, 39 levels moved by 0.05 eV (root mean square; 4% of that gap), and 81 formation energies by 0.06, but 20 others, in which more than five atoms move over 0.5 Å, by 0.18 (15%). At the same structures, 16 r²SCAN levels differed in VASP by 0.04 eV, and 40 formation energies by 0.07 (root mean squares; 3 and 5% of the gap). From each method's conduction edge, 29 levels lay on average 0.57 eV higher in r²SCAN than in the RPA with G₀W₀'s edge, and 0.40 higher in HSE06 (19 and 14% of G₀W₀'s gap). DD-PBE0's and HISS's differed from the RPA's by 2 and 5% of it (root mean squares), though their gaps are 17% wider. Where the ionised vacancy barely stays at its site, how far it settles depends on the search. ", "lab_check": "We found no measured thermodynamic level or formation energy of this defect in an amorphous film, so those and their trends with composition are unchecked. In crystalline ZnO, each method makes the vacancy deep, with no stable +1 charge, as is observed. Its filled level's depth there was 32% (1.0 eV) less than its absorption peak's energy in HSE06, which misses our bar of 0.8 eV, and 9 to 11% less in DD-PBE0 and HISS. With no bar set, 53 neutral vacancies' filled levels in amorphous InGaZnO₄ were compared with the mean optical depths of states in two sorts of transistor, which were put down to vacancies only by comparison with DFT. On average HSE06's were 17 and 31% too shallow, DD-PBE0's 36 and 13% too deep, and HISS's within 15%. HSE06's gap of amorphous InGaZnO₄ is 21% under measured ones, and DD-PBE0's and HISS's are 8 to 9% over.", "cell": {"atoms": "In12 Ga60 O108", "side_Å": 13.06, "film's_density_g/cm³": 5.5}, "site": "cell 3, site 151 (Ga3), an O that was chosen at random, apart from its cell's others", "that_O_in_the_perfect_film": {"its_metals_(and_how_many_O_each_has)": "Ga at 1.83 Å (4 O), Ga at 1.85 Å (4 O), Ga at 2.00 Å (5 O)", "Bader_charge_e": -1.32, "electron's_potential_energy_over_the_mean_at_O_eV": -0.05, "atoms_within_3.5_Å_xyz": "O 0.00 0.00 0.00; Ga 1.64 0.77 -0.29; Ga -1.21 1.22 0.67; Ga -0.37 -1.32 1.46; O -1.31 0.26 2.20; O -0.71 -2.75 0.37; O 2.37 -0.22 -1.61; O 1.25 -1.28 2.29; O 1.21 2.39 -1.18; O 2.22 1.43 1.33; O -2.82 1.18 -0.28; O -0.72 2.97 0.71; O -0.90 1.30 -2.86"}, "cell's_gap_eV": {"r²SCAN": 2.07, "HSE06": 3.22, "DD-PBE0": 4.42, "HISS": 4.27, "HSE06, relaxed": 3.26}, "calculated_static_permittivity_in_the_correction": 11.8, "charges": [{"charge": "+2", "starting_structures": "27, of which 3 went to another place or bonding", "film's_change": {"furthest_move": "O by 1.39 Å", "move_over_0.5_Å": "7 O and 6 Ga", "bonds_broken": "1 In–O and 7 Ga–O", "bonds_made": "1 In–O and 9 Ga–O"}, "atoms_within_3.5_Å_xyz": "Ga -0.52 -1.10 1.10; O 1.19 -0.40 1.22; O -0.63 -2.20 -0.29; Ga 2.29 0.55 -0.05; O -1.38 0.41 1.88; O 1.46 2.01 -1.10; O 2.41 -0.43 -1.63; Ga -1.98 2.04 1.30; O -2.90 1.28 -0.27; O 2.14 2.00 1.31; O -0.62 3.11 0.57; O -0.89 1.26 -2.85; In 1.27 0.81 2.95", "formation_energy_eV": {"r²SCAN": 3.54, "HSE06": 3.85, "DD-PBE0": 4.94, "HISS": 5.1, "HSE06, relaxed": 3.93}, "of_which_the_images'_correction_in_r²SCAN_eV": 0.39}, {"charge": "+1", "starting_structures": "4, of which 1 gave electrons to the conduction band", "trapped_electrons": {"of_the_highest_filled_level": "Ga with 3 O has 25% (and gains 0.42 e), Ga with 3 O has 18% (and gains 0.33 e)", "closest_of_those_metals": "Ga–Ga at 2.80 Å, against 3.04 in the perfect film"}, "film's_change": {"furthest_move": "Ga by 0.68 Å", "move_over_0.5_Å": "1 Ga and 2 O", "bonds_broken": "1 Ga–O", "bonds_made": "3 Ga–O"}, "trapped_electrons'_Kohn–Sham_level_eV": {"r²SCAN": -1.88, "HSE06": -2.64, "DD-PBE0": -3.75, "HISS": -3.41, "HSE06, relaxed": -2.54}, "formation_energy_eV": {"r²SCAN": 4.95, "HSE06": 5.16, "DD-PBE0": 5.78, "HISS": 6.07, "HSE06, relaxed": 5.18}, "of_which_the_images'_correction_in_r²SCAN_eV": 0.14}, {"charge": "0", "starting_structures": "26, of which 4 gave electrons to the conduction band", "trapped_electrons": {"of_the_highest_filled_level": "Ga with 3 O has 21% (and gains 0.63 e), Ga with 3 O has 19% (and gains 0.58 e)", "closest_of_those_metals": "Ga–Ga at 2.42 Å, against 3.04 in the perfect film"}, "film's_change": {"furthest_move": "Ga by 0.65 Å", "move_over_0.5_Å": "1 Ga and 2 O", "bonds_broken": "2 Ga–O", "bonds_made": "3 Ga–O"}, "atoms_within_3.5_Å_xyz": "Ga -0.97 1.10 0.44; Ga 1.33 0.92 -0.30; Ga -0.40 -1.54 1.66; O -1.27 0.11 1.97; O -0.75 -2.53 0.20; O 2.21 0.03 -1.65; O 1.29 -1.29 2.21; O 2.20 1.46 1.30; O -2.73 1.17 -0.31; O 1.18 2.61 -1.22; O -0.76 2.99 0.67; O -0.90 1.36 -2.94; In 1.40 0.61 3.10", "trapped_electrons'_Kohn–Sham_level_eV": {"r²SCAN": -1.64, "HSE06": -2.39, "DD-PBE0": -3.47, "HISS": -3.08, "HSE06, relaxed": -2.4}, "formation_energy_eV": {"r²SCAN": 3.62, "HSE06": 3.53, "DD-PBE0": 3.65, "HISS": 4.03, "HSE06, relaxed": 3.52}}], "level_(+2/0)_from_the_conduction_edge_eV": {"r²SCAN": 0.04, "HSE06": -0.16, "DD-PBE0": -0.64, "HISS": -0.53, "HSE06, relaxed": -0.2}, "stable_charge_at_the_conduction_edge,_before_any_hop": {"r²SCAN": "+2", "HSE06": "0", "DD-PBE0": "0", "HISS": "0", "HSE06, relaxed": "0"}, "those_methods_agree_on_it": false, "levels_with_every_charge_at_the_chosen_site_eV": {"(+2/+1)": {"r²SCAN": 1.41, "HSE06": 1.31, "DD-PBE0": 0.85, "HISS": 0.97, "HSE06, relaxed": 1.25}, "(+1/0)": {"r²SCAN": -1.33, "HSE06": -1.63, "DD-PBE0": -2.13, "HISS": -2.04, "HSE06, relaxed": -1.66}}, "correlation_energy_U_there,_the_second_electron's_level_less_the_first's_eV": {"r²SCAN": -2.74, "HSE06": -2.94, "DD-PBE0": -2.98, "HISS": -3.0, "HSE06, relaxed": -2.91}, "notes": ["At charge +2, the film doesn't go back once the defect is undone, but in r²SCAN stays 0.74 eV over where it began.", "At charge +1, the program warns of unconfirmed_state in r²SCAN, HSE06, DD-PBE0 and relaxed HSE06."], "note_on_the_runs": "A run of rough relaxations has up to four, with the time of all and the steps of the longest.", "run_times": ["rough r²SCAN relaxations of a search, in our DFT code, 28 runs (179 to 180 atoms): 92 to 2,135 s each on 4 vCPUs (AMD EPYC, Intel Xeon).", "relaxations with a learned potential, and not DFT, 2 runs (179 atoms): 7 s each on one shared H100.", "r²SCAN relaxation and single point, in our DFT code, 6 runs (179 to 180 atoms): 179 to 720 s each on 8 vCPUs (AMD EPYC, Intel Xeon).", "single points in HSE06, DD-PBE0, HISS, with the search for lower states, in our DFT code, 4 runs (179 to 180 atoms): 42 to 205 s each on one H100.", "HSE06 relaxation and single point, in our DFT code, 4 runs (179 to 180 atoms): 25 to 77 s each on one H100.", "the molecule O₂ in each method, in our DFT code (2 atoms): 52 s on one H200.", "r²SCAN force constants by finite differences, in our DFT code (180 atoms): 219 s on 8 vCPUs (AMD EPYC).", "single points in r²SCAN, HSE06, DD-PBE0, HISS, with the search for lower states, in our DFT code (180 atoms): 137 s on one H100.", "single points in HSE06, with the search for lower states, in our DFT code (180 atoms): 44 s on one H100."]}